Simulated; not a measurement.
{"formula": "EuB6", "space_group": "Pm-3m", "property": "the elastic constants, and the bulk, shear and Young's moduli", "method": {"name": "small strains, starting from the crystal as relaxed in revPBE", "program": "our DFT code", "run_in": "revPBE", "as_run": ["Our DFT code strained the relaxed crystal, in revPBE."], "in_general": "The cell is strained slightly along each independent direction, its atoms are relaxed, and the elastic constants are read from the stresses, in the ground state's own method and magnetic order. The moduli are Hill's means for a dense polycrystal at 0 K. They say how a perfect crystal gives at first, and nothing of when it yields or breaks. Our DFT code, VASP or ABINIT gives the forces and stresses, and our own scripts fit the constants to them. Outside our DFT code they also relax the atoms, and they correct VASP's stress for its cutoff."}, "notes": ["Our DFT code strained the relaxed crystal, in revPBE."], "caution": "Some of these results are doubtful; see the notes after them.", "structure": {"cell": {"a": 4.18}, "sites": [["Eu", "1a", 0, 0, 0], ["B", "6f", 0.2013, 0.5, 0.5]], "relaxed_in": "revPBE", "starting_structure": "a measured one from the Crystallography Open Database"}, "values": {"bulk_modulus_in_GPa": 146, "shear_modulus_in_GPa": 103, "Young's_modulus_in_GPa": 250}, "notes_on_the_results": {"notes": ["Elastic constants in GPa (atoms relaxed under strains of about 2%): C₁₁ = 421, C₁₂ = 9.3, C₄₄ = 61.9.", "A polycrystal, by Hill's mean: bulk modulus 146 GPa, shear modulus 103 GPa, Young's modulus 250 GPa, Poisson's ratio 0.22. The crystal is so anisotropic that the mean is only a rough guide, since Reuss's and Voigt's bounds put the shear modulus between 85.9 and 119 GPa."]}, "run_times": {"this_calculation": ["Our DFT code, revPBE relaxation in a fixed cell for the elastic constants, 3 runs (7 atoms, 16×16×16 k-mesh, spin-polarised): from 4 s (1 step) to 56 s (5 steps) on 16 vCPUs (AMD EPYC), summing to 1.8 min."]}}